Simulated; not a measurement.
{"fragment": "CHCC", "formula": "C3H", "face": "Ir(100)", "about": "Part of a network of reactions for the thermal atomic layer deposition of Ir on itself. The slab was cut from the crystal at rev-vdW-DF2's lattice (a = 3.859 Å), and is 7.7 Å thick, with its lowest 60% of atoms held. In rev-vdW-DF2 its surface energy is 22% above that of the lowest face that was tried, (111). In rev-vdW-DF2's tests of this slab with Cl, CO and an adatom, a finer k-mesh than the energies' moved an energy of adsorption by up to 0.009 eV (0.5%), a wider cell (where the site was the same) by 0.02 eV (0.9%), and more held layers by 0.06 eV (3.3%), where the percentages are of those energies' mean size. This face is as it was cut. A real clean Ir(100) takes on a denser, nearly hexagonal top layer, which many adsorbates undo, and which wasn't calculated.", "method": "Plane-wave PAW DFT. rev-vdW-DF2 made the structures and vibrations, from starts that learned potentials proposed, and r²SCAN+rVV10, optB88-vdW and RPBE are single points on those structures. optB88-vdW is close kin to rev-vdW-DF2, so their agreement shows little, and RPBE has no dispersion, so it binds large fragments too weakly. A star marks what is adsorbed. Each fragment is alone in its cell on a clean face, where a film that grows is crowded and rough. Energies are electronic, with no zero-point energy unless they say so. The slab is Ir80, with its lowest 48 atoms held, in a cell of 1.19 nm² by 22.5 Å, with a dipole correction. Its k-mesh is 2×2 shifted for structures and 3×3 shifted for energies, which are extrapolated from a Gaussian smearing of 0.2 eV. Each energy had a search for lower electronic states. rev-vdW-DF2's also tested for a magnet, and the other methods have spin only where it found one. Free molecules and solids were relaxed in rev-vdW-DF2 too, in cells and meshes of their own, and each method has one cutoff for them and the slab. Atoms count as bonded within 1.22 times the sum of their covalent radii plus 0.1 Å, and hollows of different stacking aren't told apart. Wavenumbers are with the slab held still, so by the reduced mass the stretch of a bond to one of its atoms is too low, by up to about half where that atom is much the lighter.", "search": "The learned potential PET-MAD relaxed 112 starts, which were made by docking it at random sites. It then tried 64 changes to the lowest. Another learned potential relaxed 144 more starts. DFT relaxed 4 of the proposed structures.", "known_errors": ["Against 9 binding energies of H, O and small molecules on Ru, Rh and Ir, derived from measurements, the mean absolute error was 0.33 eV (29% of the mean size) in rev-vdW-DF2, 0.49 (43%) in r²SCAN+rVV10, 0.33 (29%) in optB88-vdW and 0.29 (25%) in RPBE. In rev-vdW-DF2, all of them were too strong. RPBE's error is mostly that of NH₃ and two alkanes, which it binds too weakly or not at all. In rev-vdW-DF2, 7 differences between them of over 0.2 eV (0.61 on average) were 25% off, and 100% had the right sign. So rev-vdW-DF2 missed our pass mark (0.2 eV and 25%, with differences under 50% off and 85% right in sign). Trends between faces are barely tested. No measured case had a halogen, a precursor or a large ligand, or was on Mo or a compound.", "A random 75 early fragments were searched again, about three times as hard and from another seed. In rev-vdW-DF2 that found a state over 0.1 eV lower (3% of a mean formation energy) in 6 of them, by at most 0.8 eV. The larger ones among them had had about 50 to 65 starts on PET-MAD, where later ones have 112."], "first_starts_that_became_something_else_on_PET-MAD": {"CCC* + H*": 4, "CCHC*": 2, "CHC* + C*": 1}, "formation_energy_eV": {"reaction": "3 CH4(g) → CHCC* + 5.5 H2(g)", "rev-vdW-DF2": 3.73, "r²SCAN+rVV10": 4.0, "optB88-vdW": 3.83, "RPBE": 4.75, "range": "1.02 eV, 25% of their mean size (0.27 eV without RPBE)", "signs": "agree"}, "in_rev-vdW-DF2": {"bonded": "C to 2 Ir (×3)", "bonds_to_the_slab_Å": {"C1–Ir(s)": [1.97, 1.97], "C2–Ir(s)": [2.18, 2.18], "C3–Ir(s)": [2.13, 2.13]}, "own_bonds_Å": {"C1–C2": 1.37, "C2–C3": 1.36, "C3–H4": 1.09}, "bader_charge_e": -0.52, "bader_charges_e": {"C1": -0.19, "C2": -0.34, "C3": -0.13, "H4": 0.14}, "work_function_eV": {"clean": 5.81, "with_it": 5.47}, "d_band_centre_of_the_bonded_atoms_when_clean_eV": -2.02, "largest_move_of_a_slab_atom_Å": 0.21, "wavenumbers_cm-1": "208 270 344 367 435 514 542 751 886 1004 1599 3142", "poses_and_their_eV_above_it_on_the_structures_mesh": [["C to 2 Ir (×3)", 0.0], ["C to 2 Ir (×2); C to 1 Ir", 0.19], ["C to 4 Ir; C to 2 Ir (×2)", 0.2], ["C to 4 Ir; C to 2 Ir (×2)", 0.39]], "structure_Å": "C1 0.00 0.00 1.31; C2 0.00 -1.34 1.57; C3 0.00 -2.69 1.70; H4 0.00 -3.39 2.54; Ir(s) -1.42 0.63 0.10; Ir(s) 1.42 0.63 0.10; Ir(s) -1.41 -2.25 0.17; Ir(s) 1.41 -2.25 0.17"}, "run_times": ["a search for a fragment's poses with the learned potential PET-MAD (84 atoms): 716 s on 16 vCPUs (Intel Xeon).", "relaxations with a learned potential, and not DFT (84 atoms): 12 s on one shared H100.", "rev-vdW-DF2 relaxation of a slab, 5 runs (80 to 84 atoms): 58 to 386 s each on 16 vCPUs (AMD EPYC, Intel Xeon).", "rev-vdW-DF2 single point on a slab, with a search for lower electronic states, 3 runs (80 to 84 atoms): 42 to 414 s each on 16 vCPUs (AMD EPYC).", "r²SCAN+rVV10 single point on a slab, with a search for lower electronic states, 2 runs (80 to 84 atoms): 184 to 241 s each on 16 vCPUs (AMD EPYC).", "optB88-vdW single point on a slab, with a search for lower electronic states, 2 runs (80 to 84 atoms): 96 to 99 s each on 16 vCPUs (Intel Xeon).", "RPBE single point on a slab, with a search for lower electronic states, 2 runs (80 to 84 atoms): 60 to 84 s each on 16 vCPUs (Intel Xeon).", "rev-vdW-DF2 force constants of an adsorbate by finite differences in the DFT code (84 atoms): 502 s on 16 vCPUs (AMD EPYC)."]}